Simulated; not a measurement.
{"formula": "GeV4S8", "space_group": "F-43m", "property": "orbital make-up of the electronic states", "method": {"name": "r²SCAN, with Löwdin's projections of the states", "program": "our DFT code", "known_error": "In our tests on 61 crystals, our DFT code and VASP agreed within 0.05 eV on a centre and 1 point on a share nine times in ten, but another choice of orbitals often changes a share by 10 to 60% of itself, and typically moves a centre by 0.1 eV, or by 0.3 for an early metal's d and 0.7 for a metal's p."}, "notes": ["Our DFT code projects the states on free atoms' orbitals, made orthogonal by Löwdin's method, and our own script averages over energy, so counts and shares are approximate.", "A shell's centre is the mean energy of the middle 80% of its filled states, over all its element's atoms, and its marks are the means around their 10% and 90% points. Its count includes its share of the bonds, so a formally empty shell has one too.", "Energies are from the valence-band top, and states are counted down to −17 eV. A shell may have gaps between its marks, so its centre is a mean and needn't be a level. Weight in a distant band can pull a mark far out, and the centre too.", "The shares of the highest filled and the lowest empty state are means over any states that are degenerate with them. Those within 0.3 eV can differ, since a flatter band nearby can outweigh that state.", "The rest of the states lies in shells that aren't named, such as most elements' outer s, or in no orbital, as between the atoms. Most metals' empty p shells aren't projected on, so their neighbours' counts and shares take in part of that weight.", "The remaining notes are on the crystal's structure and ground state.", "r²SCAN can choose the wrong magnetic order, or give one to a crystal that really has none."], "caution": "The crystal's structure or ground state is in some doubt; see the notes after the results.", "structure": {"cell": {"a": 9.794}, "sites": [["Ge", "4a", 0, 0, 0], ["V", "16e", 0.3925, 0.3925, 0.3925], ["S", "16e", 0.134, 0.134, 0.134], ["S", "16e", 0.6261, 0.6261, 0.6261]], "relaxed_in": "r²SCAN", "starting_structure": "a calculated one from the Materials Project"}, "values": {"filled_shells": {"Ge 4s": {"electrons_per_atom": 1.3, "centre_eV": -10.72, "lower_mark_eV": -15.1, "upper_mark_eV": -5.8}, "Ge 4p": {"electrons_per_atom": 2.1, "centre_eV": null, "lower_mark_eV": null, "upper_mark_eV": -3.0}, "V 3d": {"electrons_per_atom": 3.8, "centre_eV": -2.03, "lower_mark_eV": -5.8, "upper_mark_eV": -0.2}, "S 3p": {"electrons_per_atom": 4.6, "centre_eV": -3.53, "lower_mark_eV": -5.7, "upper_mark_eV": -1.8}}, "shares_within_0.3_eV_of_the_valence_band_top_percent": {"V 3d": 81, "S 3p": 16, "Ge 4p": 1, "the rest": 3}, "shares_within_0.3_eV_of_the_conduction_band_bottom_percent": {"V 3d": 77, "S 3p": 17, "Ge 4p": 2, "the rest": 4}, "shares_of_the_highest_filled_state_percent": {"V 3d": 63, "S 3p": 35, "the rest": 2}, "shares_of_the_lowest_empty_state_percent": {"V 3d": 78, "S 3p": 13, "Ge 4p": 4, "the rest": 5}}, "ground_state": {"method": "r²SCAN", "program": "our DFT code", "energy_above_hull_meV_per_atom": 4, "magnetic_order": "antiferromagnetic", "kind_of_order_is_decided_in_this_method": false}, "notes_on_the_results": {"notes": ["Part of Ge 4p lies far down, among the s bands, which pull its lower mark down to −13.8 eV, and can pull its centre too, which comes out at −7.21 eV, so neither is given as a value.", "The remaining notes are on the crystal's structure and ground state.", "The magnetic order is undecided, since the states that were compared may fill their orbitals differently.", "In its magnetic order, a distortion strains the crystal by up to 0.9% and shifts atoms by up to 0.03 Å, which is averaged out in the structure that is given.", "Calculated moments can open a gap as narrow as this crystal's in one that is really a metal, as r²SCAN's do in TaSe₂, though a real gap may also be wider."]}, "run_times": {"this_property": ["Our DFT code, r²SCAN single point with density of states (26 atoms, 75 k-points, 384-point k-mesh for the density of states, spin-polarised): 3.8 min on 16 vCPUs (Intel Xeon)."]}}